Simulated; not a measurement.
{"formula": "NaBaYBr6", "space_group": "P-31c", "property": "relaxed structure and formation energy", "method": {"name": "r²SCAN+rVV10", "program": "dft"}, "notes": ["A learned potential took the relaxation's first steps, and DFT finished it. No distortion of lower symmetry was looked for, except any that an order of spins or orbitals brings, so the crystal may be unstable against one.", "The hull is built from a list of measured and predicted phases of these elements, in the same method. Most of those were relaxed by a learned potential and then loosely by DFT, which in a few left the potential's cell as it was.", "In our tests the cohesive energies of 22 transition metals missed by 0.4 eV per atom on average, and a compound carries its elements' errors in proportion.", "The formation energy is relative to bcc Na, bcc Ba, hcp Y (ferromagnetic in r²SCAN+rVV10, unlike the real metal; the moments lower that metal by about 40 meV per Y atom) and solid Br₂.", "Our list of phases has no other structure of this formula, so none was compared.", "The gap of a halide in r²SCAN+rVV10 is typically 25 to 35% too narrow, by our tests."], "values": {"formation_energy_eV_per_atom": -2.16, "energy_above_hull_meV_per_atom": 39, "cohesive_energy_eV_per_atom": 4.0, "band_gap_eV": 4.83, "gap_is_direct": false, "least_direct_gap_eV": 4.87, "density_g_per_cm3": 3.8, "volume_Å3_per_atom": 35.36, "magnetic_order": "none", "dimensions_of_bonding": 3, "is_polar": false, "nearest_neighbours_Å": {"Y–Br": 2.8, "Na–Br": 2.91, "Ba–Br": 3.21}, "neighbours": {"Na": "6 Br at 2.91 Å [NaBr₆ octahedron, angles 82 to 95°]", "Ba": "6 Br at 3.21 Å [BaBr₆ octahedron]", "Y": "6 Br at 2.80 Å [YBr₆ octahedron, angles 86 to 95°]", "Br": "1 Y at 2.80 Å, 1 Na at 2.91 Å and 1 Ba at 3.21 Å"}, "lowest_mixture_of_other_formulas": [{"formula": "YBr3", "space_group": "C2/m", "share_of_atoms": 0.444, "formation_energy_eV_per_atom": -2.13, "structure_is_from": "the Materials Project"}, {"formula": "BaBr2", "space_group": "Pnma", "share_of_atoms": 0.333, "formation_energy_eV_per_atom": -2.556, "structure_is_from": "the Materials Project"}, {"formula": "NaBr", "space_group": "Fm-3m", "share_of_atoms": 0.222, "formation_energy_eV_per_atom": -1.8, "structure_is_from": "the Materials Project"}], "energy_above_that_mixture_meV_per_atom": 39}, "structure": {"cell": {"a": 7.355, "c": 13.586}, "sites": [["Na", "2c", "1/3", "2/3", 0.25], ["Ba", "2b", 0, 0, 0], ["Y", "2d", "2/3", "1/3", 0.25], ["Br", "12i", 0.0121, 0.369, 0.6311]], "relaxed_in": "r²SCAN+rVV10", "before_relaxation": {"source": "a calculated one from the Alexandria database", "space_group": "P-31c", "cell": {"a": 7.523, "c": 13.854}, "sites": [["Na", "2c", "1/3", "2/3", 0.25], ["Ba", "2b", 0, 0, 0], ["Y", "2d", "2/3", "1/3", 0.25], ["Br", "12i", 0.0181, 0.3682, 0.6333]]}}, "notes_on_the_results": {"notes": ["Through its 6 Br, Na shares edges with 3 Y, and corners with 6 Ba. Through its 6 Br, Ba shares corners with 6 Na and 6 Y. Through its 6 Br, Y shares edges with 3 Na, and corners with 6 Ba.", "No moments survive from a start with parallel spins.", "The band gap is indirect, from a point near k = (0.17, 0.11, 0) to M. At their nearest, the two edges' k-points lie 0.29 Å⁻¹ apart. The least direct gap lies at M. Here k is in the reciprocal axes of the conventional cell."], "on_the_method": {"known_error": "On compounds with a large volume per atom in our tests, it missed measured formation enthalpies by 0.06 eV per atom and volumes by 1.7% on average. Its competing phases and elements may have used any of our builds. Put on one zero, their energies agreed within 0.13 meV per atom in nine of ten, but about one magnetic run in fifty ended in another state."}}, "run_times": {"relaxation_and_ground_state": ["The learned potential PET-MAD, first guess at the structure, which DFT may not use (18 atoms): 10 s on 4 vCPUs (AMD EPYC).", "r²SCAN+rVV10 single point (18 atoms, 18 k-points, spin-polarised): 26 s on 4 vCPUs (Intel Xeon).", "r²SCAN+rVV10 relaxation, 2 runs (18 atoms): 15 s (18 k-points, 6 steps) and 15 s (75 k-points, 2 steps) on 16 vCPUs.", "r²SCAN+rVV10 single point with band energies, 2 runs (18 atoms, 18 k-points): 17 s (bands at 30 k-points) and 17 s (bands at 18 k-points) on 16 vCPUs (Intel Xeon).", "Together these used 19 vCPU-minutes."]}}